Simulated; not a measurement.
{"formula": "Rh2Al", "space_group": "Cmcm", "property": "relaxed structure and formation energy", "method": {"name": "r²SCAN", "program": "dft", "known_error": "On alloys and other crystals with few anions or none in our tests, it missed measured formation enthalpies by 0.05 eV per atom and volumes by 1.5% on average. Its competing phases and elements may have used any of our builds. Put on one zero, their energies agreed within 0.13 meV per atom in nine of ten, but about one magnetic run in fifty ended in another state."}, "notes": ["A learned potential took the relaxation's first steps, and DFT finished it. No distortion of lower symmetry was looked for, except any that an order of spins or orbitals brings, so the crystal may be unstable against one.", "The hull is built from a list of measured and predicted phases of these elements, in the same method. Most of those were relaxed by a learned potential and then loosely by DFT, which in a few left the potential's cell as it was.", "In our tests the cohesive energies of 22 transition metals missed by 0.4 eV per atom on average, and a compound carries its elements' errors in proportion.", "The states at the Fermi level are averaged over about 0.1 eV.", "A label such as Rh1 counts that element's sites, in the structure's order.", "The formation energy is relative to fcc Rh and fcc Al."], "caution": "Some of these results are doubtful; see the notes after them.", "structure": {"cell": {"a": 2.902, "b": 13.033, "c": 4.283}, "sites": [["Rh", "4c", 0, 0.0832, 0.25], ["Rh", "4c", 0, 0.7717, 0.25], ["Al", "4c", 0, 0.4255, 0.25]], "relaxed_in": "r²SCAN", "before_relaxation": {"source": "a calculated one from the Alexandria database", "space_group": "Cmcm", "cell": {"a": 2.92, "b": 13.174, "c": 4.33}, "sites": [["Rh", "4c", 0, 0.0835, 0.25], ["Rh", "4c", 0, 0.7724, 0.25], ["Al", "4c", 0, 0.4258, 0.25]]}}, "values": {"formation_energy_eV_per_atom": -0.7, "energy_above_hull_meV_per_atom": 78, "cohesive_energy_eV_per_atom": 5.52, "band_gap_eV": 0.0, "states_at_fermi_level_per_eV_per_atom": 0.66, "unenhanced_sommerfeld_coefficient_mJ_per_K2_per_mol_of_atoms": 1.56, "density_g_per_cm3": 9.55, "volume_Å3_per_atom": 13.5, "magnetic_order": "none", "dimensions_of_bonding": 3, "is_polar": false, "nearest_neighbours_Å": {"Rh–Al": 2.47}, "neighbours": {"Rh1": "6 Al (2 at 2.52 and 4 at 2.59 Å) and 8 Rh at 2.85 to 3.05 Å", "Rh2": "2 Al at 2.47 Å and 10 Rh at 2.65 to 2.90 Å [anticuboctahedron]", "Al": "8 Rh (2 at 2.47, 2 at 2.52 and 4 at 2.59 Å) and 4 Al (2 at 2.89 and 2 at 2.90 Å) [distorted anticuboctahedron]"}, "lowest_mixture_of_other_formulas": [{"formula": "RhAl", "space_group": "Pm-3m", "share_of_atoms": 0.667, "formation_energy_eV_per_atom": -1.167, "structure_is_from": "the Materials Project"}, {"formula": "Rh", "share_of_atoms": 0.333}], "energy_above_that_mixture_meV_per_atom": 78}, "notes_on_the_results": {"notes": ["Another structure of this formula, one from OQMD in space group Pnma, lies 16 meV per atom below the crystal. That structure has a formation energy of −0.715 eV per atom and 13.5 Å³ per atom, and is listed with 12 atoms in its primitive cell. On its own mesh of k-points, that structure's gap is zero in r²SCAN.", "No lower state came from starting with parallel or opposed spins."]}, "run_times": {"relaxation_and_ground_state": ["The learned potential PET-MAD, first guess at the structure, which DFT may not use (6 atoms): 8 s on 4 vCPUs (Intel Xeon).", "r²SCAN single point, 8 runs: from 5 s (6 atoms, 384 k-points, light settings) to 46 s (12 atoms, 192 k-points, spin-polarised, light settings) on 4 vCPUs, summing to 2.1 min.", "r²SCAN single point, 3 runs (12 atoms, 192 k-points, spin-polarised, light settings): 10 to 13 s each on 16 vCPUs (Intel Xeon), summing to 35 s.", "r²SCAN relaxation (6 atoms, 450 k-points, 5 steps): 12 s on 4 vCPUs (Intel Xeon).", "r²SCAN single point with band energies (6 atoms, 560 k-points, bands at 451 k-points): 6 s on 16 vCPUs (Intel Xeon).", "Together these used 21 vCPU-minutes."]}}